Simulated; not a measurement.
{"formula": "Ba3ZnIn", "space_group": "Cmcm", "property": "plasma frequency and Fermi velocity", "method": {"name": "r²SCAN+rVV10", "program": "The DFT code and BoltzTraP2 26.3.1", "known_error": "In our tests on 28 metals, its plasma frequencies missed the measured ones by 13% in the median and were mostly too high, most of all in the magnets Fe and FeSn, at 1.7 and 2.6 times the measured."}, "notes": ["BoltzTraP2 interpolated the bands from 1639 irreducible k-points. The sums over the Fermi surface are at 300 K, without spin–orbit coupling. The plasma frequency is Drude's, unscreened. All electrons are taken to have one mean free path λ, which isn't calculated. Correlations that make electrons heavier are left out."], "values": {"plasma_frequency_eV": 2.6, "rms_fermi_velocity_1e5_m_per_s": 4.21, "resistivity_times_mean_free_path_1e-16_ohm_m2": 32.1, "lowest_plasma_frequency_eV": 1.4, "highest_plasma_frequency_eV": 3.03, "resistivity_times_mean_free_path_along_best_axis_1e-16_ohm_m2": 23.0, "resistivity_times_mean_free_path_along_worst_axis_1e-16_ohm_m2": 121}, "structure": {"cell": {"a": 5.942, "b": 23.329, "c": 5.938}, "sites": [["Ba", "4c", 0, 0.0781, 0.25], ["Ba", "4c", 0, 0.2493, 0.25], ["Ba", "4c", 0, 0.4196, 0.25], ["Zn", "4c", 0, 0.6599, 0.25], ["In", "4c", 0, 0.8395, 0.25]], "relaxed_in": "r²SCAN+rVV10", "starting_structure": "a calculated one from the Alexandria database"}, "ground_state": {"method": "r²SCAN+rVV10", "program": "dft", "energy_above_hull_meV_per_atom": 37, "magnetic_order": "none"}, "notes_on_the_results": {"notes": ["The plasma frequency is 3.03 eV along a, 3.03 along c and 1.40 along b, with a root mean square of 2.60. On their own k-mesh, these sums have 0.60 states per eV and atom at the Fermi level.", "The resistivity times λ is 23.0 × 10⁻¹⁶ Ω m² along a, 24.0 along c and 121 along b, with a harmonic mean of 32.1."]}, "run_times": {"this_property": ["r²SCAN+rVV10 single point with band energies, 10 runs (10 atoms, 128 k-points): from 11 s (bands at 48 k-points) to 42 s (bands at 820 k-points) on 16 vCPUs, summing to 4.7 min.", "BoltzTraP2, band interpolation and Boltzmann transport, 5 runs (10 atoms): from 2 s (8 bands, 48 irreducible k-points) to 11 s (10 bands, 1,639 irreducible k-points) on 4 vCPUs (AMD EPYC), summing to 22 s.", "Together these used 76 vCPU-minutes."]}}